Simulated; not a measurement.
{"material": "amorphous Si₅₈La₂₅Al₁₇ oxynitride with 45% N", "nominal_atomic_percent": {"Al": 6.91, "La": 10.16, "N": 26.72, "O": 32.65, "Si": 23.57}, "how_its_cells_were_made": "The learned potential PET-MAD-S 1.6 cooled 6 melts of about 100 atoms (starting temperature 3800 to 4200 K) at 84 to 93 K/ps, with its pressure corrected to DFT's, to 45% of their starting temperature, and then to 300 K in a few ps. VASP, in r²SCAN+rVV10 without spin, then relaxed each glass's atoms and volume at 0 K. Springs kept the hot anions from pairing. So fast a quench leaves more disorder than a real glass has, and the composition may really crystallise or unmix.", "cells": 6, "density": {"method": "The volume that VASP's r²SCAN+rVV10 gave after the learned potential's quench.", "known_error": "It was 4% from the measured density (root mean square) in 45 oxide glasses and dense films.", "g_per_cm3": 4.0}, "thermal_conductivity": {"method": "Calculated by the harmonic theory of Allen and Feldman, in r²SCAN+rVV10 without spin, by our plane-wave PAW DFT code. That relaxed each cell's atoms again at its volume, to 0.003 eV/Å, and found its force constants by perturbation theory, at 500 eV and Γ. They were interpolated to 4×4×4 wavevectors, with the long-ranged forces of the Born charges. A mode's diffusivity sums its couplings to the others by the heat flux, and we gave that sum's delta function a Gaussian's standard deviation of 1.4 to 1.5 meV, which is four spacings of the lower half of the modes. The modes have Bose–Einstein statistics, and the structure is frozen at every temperature. Anharmonicity, the long free paths of sound waves, any electrons' heat and a film's interfaces are left out.", "known_error": "It usually reads low, and it failed its check on films. For about 55 bulk oxide glasses at room temperature, it gave a median 0.8 of the measured value, and 0.65 to 1.1 for eight in ten. About a quarter of those were measured as diffusivities, which we multiplied by our own heat capacities. For 19 oxide and nitride films the median was 0.8 too, but that range was 0.5 to 1.6, and it predicted the changes between one laboratory's films no better than assuming none. In–Zn and In–Ga–Zn oxides read 0.45 to 0.75, and no oxide of Hf or Zr could be checked. Other temperatures are nearly unchecked, and the cold values can be much lower still, as Si₃N₄'s was at 100 K.", "numerical_tests": "In tests on three to fourteen oxide cells each, other k-points, a higher cutoff or HSE06 moved the value at 300 K by under 2%. Twice the atoms moved Al₂O₃'s by 2%, and SiO₂'s by −1 ± 8%. VASP's force constants, with our own sum, agreed within 3% in two cells.", "at_300_k_w_per_m_k": 0.815, "its_standard_error_over_the_cells": 0.02, "by_cell_at_300_k_w_per_m_k": {"1": 0.827, "2": 0.822, "3": 0.826, "4": 0.893, "5": 0.803, "6": 0.721}, "thermal_diffusivity_at_300_k_mm2_per_s": 0.403, "by_temperature_w_per_m_k": {"100 K": 0.356, "150 K": 0.526, "200 K": 0.653, "250 K": 0.746, "300 K": 0.815, "400 K": 0.908, "500 K": 0.964, "600 K": 0.999}}, "minimum_thermal_conductivity": {"method": "Cahill and Pohl's formula, for comparison, with the speeds of sound from Voigt's averages of VASP's r²SCAN+rVV10 elastic constants. For those a learned potential proposed how the ions follow a strain.", "known_error": "For about 75 oxides and nitrides, the value at 300 K was a median 1.0 times the measured one, and 0.7 to 1.6 for eight in ten. Such cells' Young's moduli average about a fifth under the measured ones, so the speeds are probably a tenth low.", "longitudinal_and_transverse_speeds_km_per_s": [6.21, 3.4], "at_300_k_w_per_m_k": 1.1, "at_high_temperature_w_per_m_k": 1.3}, "thermodynamics": {"method": "Our harmonic sums over the same r²SCAN+rVV10 modes of our DFT code, at constant volume.", "known_error": "They weren't checked against measurements. They leave out anharmonicity, expansion, the glass transition and the configurational entropy.", "heat_capacity_j_per_g_k": {"100 K": 0.183, "150 K": 0.286, "200 K": 0.374, "250 K": 0.446, "300 K": 0.506, "400 K": 0.593, "500 K": 0.648, "600 K": 0.685}, "vibrational_entropy_at_300_k_j_per_k_and_mole_of_atoms": 15.4, "zero_point_energy_mev_per_atom": 92.3}, "vibrations": {"method": "Our sums over the same harmonic r²SCAN+rVV10 modes and Allen–Feldman diffusivities of our DFT code, with the cells pooled. A participation ratio is 1 where all atoms share a mode's energy equally.", "known_error": "They weren't checked against measurements. In four cells of various glasses, VASP's wavenumbers agreed within about 5 cm⁻¹ (root mean square). So small a cell describes the lowest band poorly, and overstates a localised mode's participation ratio.", "columns": ["per cent of the modes", "their mean diffusivity in mm²/s", "per cent of the conductivity at 300 K", "their mean participation ratio at Γ", "per cent of the infrared intensity at Γ, by the Born charges of every cell"], "by_wavenumber_per_cm": {"0 to 100": [6.9, 0.562, 14.8, 0.12, 1.0], "100 to 200": [12.5, 0.47, 21.9, 0.31, 4.1], "200 to 300": [13.0, 0.462, 20.6, 0.44, 3.7], "300 to 400": [12.9, 0.439, 17.4, 0.44, 5.6], "400 to 500": [11.7, 0.386, 12.1, 0.43, 9.4], "500 to 600": [8.0, 0.292, 5.3, 0.37, 6.4], "600 to 700": [7.4, 0.225, 3.0, 0.28, 8.8], "700 to 800": [6.9, 0.171, 1.7, 0.2, 12.9], "800 to 900": [6.6, 0.155, 1.1, 0.15, 17.5], "900 to 1000": [7.2, 0.191, 1.2, 0.16, 16.6], "1000 to 1100": [5.0, 0.194, 0.6, 0.11, 10.0], "1100 to 1200": [1.8, 0.131, 0.1, 0.05, 3.4], "1200 to 1300": [0.2, 0.037, 0.0, 0.03, 0.6]}}, "dielectric_response": {"method": "Perturbation theory in r²SCAN+rVV10 by our DFT code, on a shifted 2×2×2 mesh, with the ions' part from the harmonic modes at Γ. One soft mode can dominate that part in a cell, so these are medians over every cell.", "known_error": "These weren't themselves checked against measurements. In 356 oxide cells both constants were a median 2% above those of a method in VASP, whose static constant erred by about 25% against measured oxides. That one was 1.6 to 1.8 times too high for five of nine films with much La or Zr, and only 0.4 to 0.6 of the four highest measured constants, those of Nb₂O₅, SrTa₂O₆, LaLuO₃ and a bismuth borate.", "electronic_dielectric_constant": 3.7, "static_dielectric_constant": 12.6, "mean_born_charges_e": {"Al": 2.76, "La": 4.0, "N": -2.43, "O": -2.09, "Si": 3.13}}, "run_times": ["r²SCAN+rVV10 relaxation, perturbation theory with a field and Allen–Feldman sums in our DFT code, 6 runs (96 to 103 atoms): 387 to 721 s each on 16 vCPUs (AMD EPYC)."]}